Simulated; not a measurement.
{"reaction": "Co(CO)2(NO)(OH2) → Co(CO)2(NO) + H2O", "what": "Loss of OH2 from aquadicarbonyl(nitrosyl)cobalt as a neutral molecule, in the gas", "ligands": {"CO": "carbonyl", "NO": "nitrosyl", "OH2": "aqua"}, "about": "Each species is calculated as one uncharged molecule in vacuum, in its lowest form found, whatever its form in a real solid, liquid or vapour. Molecules are chosen to fill series, and some have never been made.", "series": ["Loss of L from Co(CO)2(NO)L as a neutral molecule, in the gas"], "method": {"program": "The DFT code, in Gaussian basis sets, with all electrons and scalar relativity (X2C).", "structures": "Shapes, conformers and spins were searched with the learned potential OrbMol-v2. The lowest few of each spin were then relaxed in PBE0-D3(BJ), which also gave the harmonic vibrations. That used x2c-TZVPPall on C and H, and the energies' basis on other atoms.", "energies": "Single points on those structures, each with a search for lower electronic states, in x2c-TZVPPall (quadruple zeta from K on) with added diffuse functions, and with no counterpoise correction. Open shells are unrestricted, and so is a singlet where that lowers it. Each species has the spin that is lowest in ωB97M-V, which is the main method. ωB97M(2) is a double hybrid. Its second-order term can fail badly for a partly filled d shell, above all in the first row.", "thermal_terms": "An ideal gas at 1 bar, of rigid rotors with PBE0-D3(BJ)'s unscaled harmonic vibrations. The entropy of modes under about 100 cm⁻¹ is damped by Grimme's formula. Only one conformer counts, so entropies and free energies of floppy molecules are rough. All the methods share these terms, and the spin–orbit shift.", "charges_and_bond_orders": "Intrinsic charges and spin populations come from the DFT code's own form of intrinsic atomic orbitals, and bond orders are Wiberg–Mayer indices in similar orbitals.", "spin_orbit_coupling": "Only degenerate radicals' first-order lowering is counted, from their PBE0 orbitals, or for a free atom from the DFT code's built-in PBE atom."}, "check_against_measurements": "On 25 measured binding enthalpies of neutral ligands (mostly CO on transition metals, and amines and ethers on group 13), ωB97M-V is off by a mean of 13 kJ/mol (12%), and misses the marks that were set beforehand. Its changes between like molecules are 52% off, and 23 of the 27 clear ones have the right sign. The other methods' mean errors are PBE0-D3(BJ) 14% (a miss), r²SCAN-D4 17% (a miss), ωB97M(2) 27% (a miss), CCSD(T) 9.9% on 18. CCSD(T)'s leaves out 2 cases with a free Cu atom or opposed spins, withheld by a rule made after this check showed that such values can be far off.", "check_of_the_search": "Of 139 random reactions that were searched again, with 2.5 times the effort and other random starts, 0 of 263 species and 2 of 32 saddles came out over 4 kJ/mol lower. The largest fall in a barrier was 41 kJ/mol (13%). The reaction enthalpies moved by a mean of 0.1 kJ/mol (0.04%). That leaves out 1 whose repeat hadn't ended.", "doubts": ["Some of these results are doubtful; see the notes after them."], "products_less_reactants": {"enthalpy_at_298_K_kJ_per_mol": {"ωB97M-V": 52.5, "PBE0-D3(BJ)": 51.5, "r²SCAN-D4": 60.9, "ωB97M(2)": 58.5}, "agreement": "The 4 values agree on its sign. They span 9 kJ/mol, or 18% of ωB97M-V's.", "no_value": {"CCSD(T)": "A species has opposed spins, which this run wasn't set up to hold."}, "its_parts_kJ_per_mol": {"ωB97M-V electronic energy": 59.6, "spin–orbit shift": 0.0, "PBE0-D3(BJ) zero-point energy": -8.7, "heating to 298 K": 1.7}, "PBE0-D3(BJ)_entropy_at_298_K_J_per_mol_K": 132, "ωB97M-V_Gibbs_energy_at_1_bar_kJ_per_mol": {"298 K": 13, "500 K": -15, "700 K": -42}, "D3(BJ)_dispersion's_part_of_PBE0's_value_kJ_per_mol": 5.8}, "the_broken_bond_in_PBE0-D3(BJ)": {"ligand": "OH2", "distances_Å": {"Co–O": 2.172}, "bond_order": 0.14, "relaxed_force_constant_N_per_m": 58, "ligand's_intrinsic_charge_e": 0.08, "ligand's_Bader_charge_e": 0.05, "electronic_energy_to_part_the_unrelaxed_fragments_kJ_per_mol": 62, "their_relaxation_afterwards_kJ_per_mol": {"the rest": -3, "the ligand": 0}}, "ceilings_on_the_rate": {"method": "A rough ceiling, as no path was searched: the equilibrium constant, times the rate at which the two products would rejoin if every collision of hard spheres 5 Å across did so, and at most kT/h. A barrier to rejoining, a change of spin or the need to line up makes the real rate lower, perhaps by powers of ten. It's the forward rate alone, in the high-pressure limit, so a small molecule at a reactor's pressure can be far slower, and a surface far faster. The rates aren't checked against measurements, and an error of 10 kJ/mol changes one 8-fold at 300 °C. The methods share their entropies, whose error can be tenfold too, and isn't in the spread.", "200 °C": {"log10_of_the_rate_per_s": {"ωB97M-V": 11.2, "PBE0-D3(BJ)": 11.3, "r²SCAN-D4": 10.3, "ωB97M(2)": 10.6}, "spread_across_methods_in_powers_of_ten": 1.0, "in_ωB97M-V": {"set_by": "the products' parting", "ΔH_kJ_per_mol": 51, "log10_of_the_prefactor_of_exp(−ΔH/RT)_per_s": 16.8}}, "300 °C": {"log10_of_the_rate_per_s": {"ωB97M-V": 12.2, "PBE0-D3(BJ)": 12.3, "r²SCAN-D4": 11.5, "ωB97M(2)": 11.7}, "spread_across_methods_in_powers_of_ten": 0.9, "in_ωB97M-V": {"set_by": "the products' parting", "ΔH_kJ_per_mol": 49, "log10_of_the_prefactor_of_exp(−ΔH/RT)_per_s": 16.7}}, "400 °C": {"log10_of_the_rate_per_s": {"ωB97M-V": 12.9, "PBE0-D3(BJ)": 13.0, "r²SCAN-D4": 12.3, "ωB97M(2)": 12.4}, "spread_across_methods_in_powers_of_ten": 0.7, "in_ωB97M-V": {"set_by": "the products' parting", "ΔH_kJ_per_mol": 48, "log10_of_the_prefactor_of_exp(−ΔH/RT)_per_s": 16.6}}}, "species": [{"species": "Co(CO)2(NO)(OH2)", "name": "aquadicarbonyl(nitrosyl)cobalt", "formula": "C2H2CoNO4", "spin": "singlet", "⟨S²⟩_in_ωB97M-V": 1.069, "starts_relaxed": {"by the learned potential": 24, "by DFT, until clearly higher": 3}, "in_PBE0-D3(BJ)": {"bonds_to_the_centre": [{"ligand": "CO", "count": 2, "distances_Å": {"Co–C": 1.804}, "bond_order": 0.75, "relaxed_force_constant_N_per_m": 225, "ligand's_intrinsic_charge_e": -0.2}, {"ligand": "NO", "count": 1, "distances_Å": {"Co–N": 1.693}, "bond_order": 0.9, "relaxed_force_constant_N_per_m": 291, "ligand's_intrinsic_charge_e": -0.41}, {"ligand": "OH2", "count": 1, "distances_Å": {"Co–O": 2.172}, "bond_order": 0.14, "relaxed_force_constant_N_per_m": 58, "ligand's_intrinsic_charge_e": 0.08}], "angles_degrees": {"C–Co–C": [102], "C–Co–N": [120], "C–Co–O": [100], "N–Co–O": [111]}, "centre's_charge_e": {"intrinsic": 0.74, "Bader": 0.81}, "centre's_intrinsic_spin_population": 1.39, "dipole_moment_D": 4.26, "highest_filled_level_eV": -6.04, "orbital_gap_eV": 4.07, "zero_point_energy_kJ_per_mol": 126.5, "entropy_at_298_K_J_per_mol_K": 426, "strongest_harmonic_infrared_bands_[cm⁻¹,km/mol]": [[428, 192], [1851, 1006], [2098, 1210], [2155, 541], [3946, 112]], "atoms_Å": "Co 0.000 0.000 0.000; C 0.493 -0.676 -1.598; O 0.881 -1.159 -2.553; C -0.879 -1.384 0.751; O -1.337 -2.303 1.242; N 1.112 0.888 0.917; O 1.932 1.422 1.556; O -1.677 1.243 -0.600; H -2.114 1.602 0.175; H -1.366 2.000 -1.101"}}, {"species": "Co(CO)2(NO)", "name": "dicarbonyl(nitrosyl)cobalt", "formula": "C2CoNO3", "spin": "singlet", "⟨S²⟩_in_ωB97M-V": 1.048, "starts_relaxed": {"by the learned potential": 16, "by DFT, until clearly higher": 6}, "in_PBE0-D3(BJ)": {"bonds_to_the_centre": [{"ligand": "CO", "count": 2, "distances_Å": {"Co–C": 1.808}, "bond_order": 0.74, "relaxed_force_constant_N_per_m": 226, "ligand's_intrinsic_charge_e": -0.16}, {"ligand": "NO", "count": 1, "distances_Å": {"Co–N": 1.682}, "bond_order": 0.94, "relaxed_force_constant_N_per_m": 304, "ligand's_intrinsic_charge_e": -0.35}], "angles_degrees": {"C–Co–C": [108], "C–Co–N": [121]}, "centre's_charge_e": {"intrinsic": 0.67, "Bader": 0.75}, "centre's_intrinsic_spin_population": 1.34, "dipole_moment_D": 1.57, "highest_filled_level_eV": -6.55, "orbital_gap_eV": 3.68, "zero_point_energy_kJ_per_mol": 61.1, "entropy_at_298_K_J_per_mol_K": 370, "strongest_harmonic_infrared_bands_[cm⁻¹,km/mol]": [[396, 42], [469, 74], [1877, 1024], [2114, 1407], [2177, 461]], "atoms_Å": "Co 0.000 0.000 0.000; C -0.309 1.130 -1.377; O -0.464 1.918 -2.178; C 1.664 -0.680 -0.195; O 2.744 -1.023 -0.256; N -0.623 0.320 1.529; O -0.992 0.613 2.592"}}, {"species": "H2O", "name": "water", "formula": "H2O", "smiles": "O", "spin": "singlet"}], "notes_on_the_results": {"doubts": ["In ωB97M-V, Co(CO)2(NO)(OH2) is a mixture of spins (⟨S²⟩ is 1.07, against 0.00 for a pure singlet), and its energy isn't corrected for that.", "In ωB97M-V, Co(CO)2(NO) is a mixture of spins (⟨S²⟩ is 1.05, against 0.00 for a pure singlet), and its energy isn't corrected for that.", "The DFT code warned of Co(CO)2(NO) in r²SCAN-D4 (changed spin), so that method's value is less sure."]}, "run_times": ["search over shapes, conformers and spins, with the learned potential OrbMol-v2, 3 runs (3 to 10 atoms): 13 to 54 s each on 4 vCPUs (AMD EPYC).", "PBE0-D3(BJ) relaxations and vibrations, in the DFT code, 3 runs (3 to 10 atoms): 7 to 2,019 s each on 4 vCPUs (AMD EPYC).", "single points in four functionals, with PBE0's charges and bond orders, in the DFT code, 3 runs (3 to 10 atoms): 13 to 333 s each on 4 vCPUs (AMD EPYC).", "CCSD(T) in a triple-zeta basis, and MP2 in a quadruple-zeta one, in the DFT code, 2 runs (10 atoms): 379 to 387 s each on 16 vCPUs (AMD EPYC, Intel Xeon).", "CCSD(T) in a triple-zeta basis, and MP2 in a quadruple-zeta one, in the DFT code, 2 runs (7 atoms): 243 to 324 s each on 8 vCPUs (AMD EPYC).", "CCSD(T) in a triple-zeta basis, and MP2 in a quadruple-zeta one, in the DFT code (3 atoms): 3 s on 4 vCPUs (AMD EPYC).", "PBE0-D3(BJ) single points of the two unrelaxed fragments, in the DFT code (7 atoms): 52 s on 4 vCPUs (AMD EPYC)."]}